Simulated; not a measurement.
{"formula": "PtAg6Au12", "space_group": "R-3", "property": "relaxed structure and formation energy", "method": {"name": "r²SCAN", "program": "dft", "known_error": "On alloys and other crystals with few anions or none in our tests, it missed measured formation enthalpies by 0.05 eV per atom and volumes by 1.5% on average. Its competing phases and elements may have used any of our builds. Put on one zero, their energies agreed within 0.13 meV per atom in nine of ten, but about one magnetic run in fifty ended in another state."}, "notes": ["A learned potential took the relaxation's first steps, and DFT finished it. No distortion of lower symmetry was looked for, except any that an order of spins or orbitals brings, so the crystal may be unstable against one.", "The values with spin–orbit coupling rest on a further run, with no atom moved. All the others leave it out.", "The hull is built from a list of measured and predicted phases of these elements, in the same method. Most of those were relaxed by a learned potential and then loosely by DFT, which in a few left the potential's cell as it was.", "In our tests the cohesive energies of 22 transition metals missed by 0.4 eV per atom on average, and a compound carries its elements' errors in proportion.", "The states at the Fermi level are averaged over about 0.1 eV.", "A label such as Au1 counts that element's sites, in the structure's order.", "The formation energy is relative to fcc Pt, fcc Ag and fcc Au.", "Our list of phases has no other structure of this formula, so none was compared."], "structure": {"cell": {"a": 12.622, "c": 7.146}, "sites": [["Pt", "3a", 0, 0, 0], ["Ag", "18f", 0.0181, 0.1397, 0.6663], ["Au", "18f", 0.0347, 0.2808, 0.3334], ["Au", "18f", 0.073, 0.5606, 0.6686]], "relaxed_in": "r²SCAN", "before_relaxation": {"source": "a calculated one from the Alexandria database", "space_group": "R-3", "cell": {"a": 12.772, "c": 7.195}, "sites": [["Pt", "3a", 0, 0, 0], ["Ag", "18f", 0.0181, 0.1396, 0.6668], ["Au", "18f", 0.0348, 0.2809, 0.3335], ["Au", "18f", 0.0728, 0.5608, 0.6682]]}}, "values": {"formation_energy_eV_per_atom": -0.043, "energy_above_hull_meV_per_atom": 22, "cohesive_energy_eV_per_atom": 3.41, "band_gap_eV": 0.0, "states_at_fermi_level_per_eV_per_atom": 0.29, "unenhanced_sommerfeld_coefficient_mJ_per_K2_per_mol_of_atoms": 0.69, "density_g_per_cm3": 16.2, "volume_Å3_per_atom": 17.3, "magnetic_order": "none", "formation_energy_with_spin_orbit_eV_per_atom": -0.039, "band_gap_with_spin_orbit_eV": 0.0, "states_at_fermi_level_with_spin_orbit_per_eV_per_atom": 0.3, "dimensions_of_bonding": 3, "is_polar": false, "nearest_neighbours_Å": {"Au–Au": 2.86, "Pt–Au": 2.86, "Ag–Ag": 2.88}, "neighbours": {"Pt": "6 Au at 2.86 Å and 6 Ag at 2.91 Å [cuboctahedron]", "Ag": "4 Ag (2 at 2.88 and 2 at 2.90 Å), 7 Au at 2.89 to 2.93 Å and 1 Pt at 2.91 Å [cuboctahedron]", "Au1": "8 Au at 2.89 to 2.93 Å and 4 Ag (1 at 2.89, 2 at 2.91 and 1 at 2.92 Å) [cuboctahedron]", "Au2": "1 Pt at 2.86 Å, 8 Au at 2.86 to 2.95 Å and 3 Ag (2 at 2.90 and 1 at 2.93 Å) [cuboctahedron]"}, "lowest_mixture_of_other_formulas": [{"formula": "AgAu3", "space_group": "Pm-3m", "share_of_atoms": 0.632, "formation_energy_eV_per_atom": -0.06, "structure_is_from": "the Materials Project"}, {"formula": "Ag2Au3", "space_group": "P4/m", "share_of_atoms": 0.263, "formation_energy_eV_per_atom": -0.071, "structure_is_from": "OQMD"}, {"formula": "PtAg", "space_group": "R-3m", "share_of_atoms": 0.105, "formation_energy_eV_per_atom": -0.082, "structure_is_from": "the Materials Project"}], "energy_above_that_mixture_meV_per_atom": 22}, "notes_on_the_results": {"notes": ["No lower state came from starting with parallel spins."]}, "run_times": {"relaxation_and_ground_state": ["The learned potential PET-MAD, first guess at the structure, which DFT may not use (19 atoms): 13 s on 4 vCPUs (Intel Xeon).", "r²SCAN single point (19 atoms, 28 k-points, spin-polarised): 42 s on 4 vCPUs (Intel Xeon).", "r²SCAN single point, 4 runs (19 atoms): from 7 s (5×5×5 k-mesh, light settings) to 18 s (5×5×5 k-mesh, spin-polarised, light settings) on 16 vCPUs (Intel Xeon), summing to 53 s.", "r²SCAN relaxation, 2 runs (19 atoms): 25 s (108 k-points, 7 steps) and 28 s (256 k-points, 4 steps) on 16 vCPUs (Intel Xeon).", "r²SCAN single point with band energies (19 atoms, 175 k-points, bands at 149 k-points): 46 s on 16 vCPUs (Intel Xeon).", "r²SCAN single point with density of states (19 atoms, 4×4×4 k-mesh, 8×8×8 k-mesh for the density of states): 26 s on 16 vCPUs (Intel Xeon).", "r²SCAN+SOC single point with density of states (19 atoms, 4×4×4 k-mesh, 8×8×8 k-mesh for the density of states): 96 s on 16 vCPUs (Intel Xeon).", "Together these used 77 vCPU-minutes."]}}